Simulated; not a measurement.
{"material": "amorphous Ta₀.₆Ti₀.₄O₂.₃ on 4H-SiC", "family": "amorphous insulators on GaN and silicon carbide", "design": {"channel": "4H-SiC", "host": "Ta", "guest": "Ti", "share": 0.4, "nitrogen": 0}, "what": "one periodic stack of amorphous Ta₀.₆Ti₀.₄O₂.₃ and 4H-SiC(0001), with two interfaces", "formula": "Ta18Ti12C120H24O81Si120", "method": "Quenched from the melt with the learned potential PET-MAD, and partly relaxed in r²SCAN with the channel's inner planes held. The barriers use this stack's line-up, HSE06 edges for the channel, and dielectric-dependent PBE0 edges for the vibrating glass. The channel is two mirrored halves, whose backs are capped with hydrogen and face each other across a gap.", "check_against_measurements": {"summary": "Barriers for holes were compared with 18 photoemission values from three groups, mostly of simple oxides on GaN. A change of insulator within one group's values was 0.63 eV off, against 1.03 eV for predicting no change, but among the metal oxides alone it was hardly better than predicting no change. Barriers for electrons failed the same check (1.6 eV off, no better than no change), and oxynitrides, the interface's own dipole and the other properties are unchecked.", "properties": {"barrier for holes": {"bar": "missed, with an error in a change of 0.63 eV, where 0.5 was allowed and predicting no change gives 1.03", "least_change_taken_as_resolved": "0.65 eV"}}, "failed": {"barrier for electrons": "an error in a change of 1.63 eV, against a bar of 0.50 and 1.60 for predicting no change"}}, "caveats": ["The hybrid's gaps of these glasses can miss those of real films by about 2 eV either way. Silica's is 9.9 eV against a measured 8.9 (Afanas'ev and Stesmans, 2000), and MgO's barriers on GaN are 2.3 eV for holes and 0.1 for electrons, against a measured 1.2 and 2.8 (Supardan and colleagues, 2019)."], "caution": "Some of these results are doubtful; see the notes after them.", "quench_ps": 13.8, "barriers_ev": {"electrons": -0.171, "holes": 2.336}, "r2scan_gap_at_one_k_point_ev": 2.062, "largest_force_left_ev_angstrom": 0.542, "structure_from_learned_potential": {"lattice_angstrom": [[9.228, 5.328, 0.0], [-9.228, 5.328, 0.0], [0.0, 0.0, 45.673]], "sites_fractional": [["Si", 0.9957, 0.4964, 0.5984], ["Si", 0.1661, 0.8346, 0.5987], ["Si", 0.0016, 0.0007, 0.5996], ["Si", 0.1599, 0.3308, 0.6003], ["Si", 0.3245, 0.6666, 0.6011], ["Si", 0.3332, 0.1665, 0.5987], ["Si", 0.4989, 0.5001, 0.6003], ["Si", 0.6614, 0.8297, 0.6017], ["Si", 0.5015, 0.9989, 0.5997], ["Si", 0.6701, 0.339, 0.6012], ["Si", 0.8314, 0.6675, 0.5996], ["Si", 0.8313, 0.1659, 0.6006], ["C", 0.1616, 0.6659, 0.5855], ["C", 0.3347, 0.9998, 0.5857], ["C", 0.1663, 0.168, 0.5857], ["C", 0.33, 0.4999, 0.5879], ["C", 0.4969, 0.8298, 0.5866], ["C", 0.5004, 0.3344, 0.5868], ["C", 0.6646, 0.6673, 0.5863], ["C", 0.8303, 0.9973, 0.5877], ["C", 0.6664, 0.1686, 0.5869], ["C", 0.8331, 0.5026, 0.5854], ["C", 0.999, 0.8336, 0.5858], ["C", 0.996, 0.3306, 0.5851], ["Si", 0.1658, 0.6666, 0.5446], ["Si", 0.3339, 0.9999, 0.5447], ["Si", 0.1665, 0.1671, 0.5448], ["Si", 0.3327, 0.5001, 0.5457], ["Si", 0.4995, 0.8322, 0.5453], ["Si", 0.5004, 0.3338, 0.5452], ["Si", 0.6662, 0.6671, 0.5451], ["Si", 0.8324, 0.9993, 0.5456], ["Si", 0.6668, 0.1674, 0.5454], ["Si", 0.8332, 0.5004, 0.5447], ["Si", 0.9997, 0.8331, 0.5448], ["Si", 0.999, 0.3325, 0.5446], ["C", 0.1667, 0.5, 0.5312], ["C", 0.3333, 0.8333, 0.5312], ["C", 0.1667, 1.0, 0.5312], ["C", 0.3333, 0.3333, 0.5312], ["C", 0.5, 0.6667, 0.5312], ["C", 0.5, 0.1667, 0.5312], ["C", 0.6667, 0.5, 0.5312], ["C", 0.8333, 0.8333, 0.5312], ["C", 0.6667, 1.0, 0.5312], ["C", 0.8333, 0.3333, 0.5312], ["C", 0.0, 0.6667, 0.5312], ["C", 0.0, 0.1667, 0.5312], ["Si", 0.1667, 0.5, 0.4898], ["Si", 0.3333, 0.8333, 0.4898], ["Si", 0.1667, 1.0, 0.4898], ["Si", 0.3333, 0.3333, 0.4898], ["Si", 0.5, 0.6667, 0.4898], ["Si", 0.5, 0.1667, 0.4898], ["Si", 0.6667, 0.5, 0.4898], ["Si", 0.8333, 0.8333, 0.4898], ["Si", 0.6667, 1.0, 0.4898], ["Si", 0.8333, 0.3333, 0.4898], ["Si", 0.0, 0.6667, 0.4898], ["Si", 0.0, 0.1667, 0.4898], ["C", 0.1667, 0.6667, 0.4759], ["C", 0.3333, 0.0, 0.4759], ["C", 0.1667, 0.1667, 0.4759], ["C", 0.3333, 0.5, 0.4759], ["C", 0.5, 0.8333, 0.4759], ["C", 0.5, 0.3333, 0.4759], ["C", 0.6667, 0.6667, 0.4759], ["C", 0.8333, 0.0, 0.4759], ["C", 0.6667, 0.1667, 0.4759], ["C", 0.8333, 0.5, 0.4759], ["C", 0.0, 0.8333, 0.4759], ["C", 0.0, 0.3333, 0.4759], ["Si", 0.1667, 0.6667, 0.4346], ["Si", 0.3333, 0.0, 0.4346], ["Si", 0.1667, 0.1667, 0.4346], ["Si", 0.3333, 0.5, 0.4346], ["Si", 0.5, 0.8333, 0.4346], ["Si", 0.5, 0.3333, 0.4346], ["Si", 0.6667, 0.6667, 0.4346], ["Si", 0.8333, 0.0, 0.4346], ["Si", 0.6667, 0.1667, 0.4346], ["Si", 0.8333, 0.5, 0.4346], ["Si", 0.0, 0.8333, 0.4346], ["Si", 0.0, 0.3333, 0.4346], ["C", 1.0, 0.5, 0.421], ["C", 0.1667, 0.8333, 0.421], ["C", 0.0, 0.0, 0.421], ["C", 0.1667, 0.3333, 0.421], ["C", 0.3333, 0.6667, 0.421], ["C", 0.3333, 0.1667, 0.421], ["C", 0.5, 0.5, 0.421], ["C", 0.6667, 0.8333, 0.421], ["C", 0.5, 1.0, 0.421], ["C", 0.6667, 0.3333, 0.421], ["C", 0.8333, 0.6667, 0.421], ["C", 0.8333, 0.1667, 0.421], ["Si", 1.0, 0.5, 0.3795], ["Si", 0.1667, 0.8333, 0.3795], ["Si", 0.0, 0.0, 0.3795], ["Si", 0.1667, 0.3333, 0.3795], ["Si", 0.3333, 0.6667, 0.3795], ["Si", 0.3333, 0.1667, 0.3795], ["Si", 0.5, 0.5, 0.3795], ["Si", 0.6667, 0.8333, 0.3795], ["Si", 0.5, 1.0, 0.3795], ["Si", 0.6667, 0.3333, 0.3795], ["Si", 0.8333, 0.6667, 0.3795], ["Si", 0.8333, 0.1667, 0.3795], ["C", 0.1667, 0.6667, 0.3657], ["C", 0.3333, 0.0, 0.3657], ["C", 0.1667, 0.1667, 0.3657], ["C", 0.3333, 0.5, 0.3657], ["C", 0.5, 0.8333, 0.3657], ["C", 0.5, 0.3333, 0.3657], ["C", 0.6667, 0.6667, 0.3657], ["C", 0.8333, 0.0, 0.3657], ["C", 0.6667, 0.1667, 0.3657], ["C", 0.8333, 0.5, 0.3657], ["C", 0.0, 0.8333, 0.3657], ["C", 0.0, 0.3333, 0.3657], ["H", 0.1667, 0.6667, 0.3423], ["H", 0.3333, 0.0, 0.3423], ["H", 0.1667, 0.1667, 0.3423], ["H", 0.3333, 0.5, 0.3423], ["H", 0.5, 0.8333, 0.3423], ["H", 0.5, 0.3333, 0.3423], ["H", 0.6667, 0.6667, 0.3423], ["H", 0.8333, 0.0, 0.3423], ["H", 0.6667, 0.1667, 0.3423], ["H", 0.8333, 0.5, 0.3423], ["H", 0.0, 0.8333, 0.3423], ["H", 0.0, 0.3333, 0.3423], ["Si", 0.0038, 0.504, 0.9987], ["Si", 0.1609, 0.834, 0.9978], ["Si", 0.0015, 0.0009, 0.0006], ["Si", 0.167, 0.3341, 0.0013], ["Si", 0.3343, 0.673, 0.0004], ["Si", 0.3349, 0.1721, 0.0006], ["Si", 0.5003, 0.5068, 0.0014], ["Si", 0.6683, 0.841, 0.998], ["Si", 0.4998, 0.0089, 0.9986], ["Si", 0.6693, 0.3376, 0.0009], ["Si", 0.8337, 0.6712, 0.9994], ["Si", 0.8303, 0.1646, 0.9986], ["C", 0.1667, 0.6706, 0.0133], ["C", 0.3303, 0.0018, 0.0125], ["C", 0.1678, 0.1681, 0.0143], ["C", 0.3324, 0.5048, 0.0145], ["C", 0.501, 0.8403, 0.0124], ["C", 0.5014, 0.3382, 0.0143], ["C", 0.6676, 0.6726, 0.0131], ["C", 0.835, 0.0024, 0.0136], ["C", 0.6671, 0.1695, 0.0138], ["C", 0.8368, 0.5045, 0.0127], ["C", 0.9992, 0.8344, 0.0143], ["C", 0.9983, 0.3345, 0.0125], ["Si", 0.1664, 0.6675, 0.0547], ["Si", 0.3325, 0.9999, 0.0545], ["Si", 0.1668, 0.1664, 0.0554], ["Si", 0.3331, 0.5011, 0.0554], ["Si", 0.5005, 0.8351, 0.0544], ["Si", 0.5002, 0.3339, 0.0554], ["Si", 0.6673, 0.6684, 0.0547], ["Si", 0.8334, 0.0001, 0.0548], ["Si", 0.6667, 0.1667, 0.0549], ["Si", 0.8345, 0.5011, 0.0547], ["Si", 1.0, 0.8333, 0.0551], ["Si", 0.9992, 0.3334, 0.0545], ["C", 0.1667, 0.5, 0.0688], ["C", 0.3333, 0.8333, 0.0688], ["C", 0.1667, 1.0, 0.0688], ["C", 0.3333, 0.3333, 0.0688], ["C", 0.5, 0.6667, 0.0688], ["C", 0.5, 0.1667, 0.0688], ["C", 0.6667, 0.5, 0.0688], ["C", 0.8333, 0.8333, 0.0688], ["C", 0.6667, 1.0, 0.0688], ["C", 0.8333, 0.3333, 0.0688], ["C", 0.0, 0.6667, 0.0688], ["C", 0.0, 0.1667, 0.0688], ["Si", 0.1667, 0.5, 0.1103], ["Si", 0.3333, 0.8333, 0.1103], ["Si", 0.1667, 1.0, 0.1103], ["Si", 0.3333, 0.3333, 0.1103], ["Si", 0.5, 0.6667, 0.1103], ["Si", 0.5, 0.1667, 0.1103], ["Si", 0.6667, 0.5, 0.1103], ["Si", 0.8333, 0.8333, 0.1103], ["Si", 0.6667, 1.0, 0.1103], ["Si", 0.8333, 0.3333, 0.1103], ["Si", 0.0, 0.6667, 0.1103], ["Si", 0.0, 0.1667, 0.1103], ["C", 0.1667, 0.6667, 0.1241], ["C", 0.3333, 0.0, 0.1241], ["C", 0.1667, 0.1667, 0.1241], ["C", 0.3333, 0.5, 0.1241], ["C", 0.5, 0.8333, 0.1241], ["C", 0.5, 0.3333, 0.1241], ["C", 0.6667, 0.6667, 0.1241], ["C", 0.8333, 0.0, 0.1241], ["C", 0.6667, 0.1667, 0.1241], ["C", 0.8333, 0.5, 0.1241], ["C", 0.0, 0.8333, 0.1241], ["C", 0.0, 0.3333, 0.1241], ["Si", 0.1667, 0.6667, 0.1654], ["Si", 0.3333, 0.0, 0.1654], ["Si", 0.1667, 0.1667, 0.1654], ["Si", 0.3333, 0.5, 0.1654], ["Si", 0.5, 0.8333, 0.1654], ["Si", 0.5, 0.3333, 0.1654], ["Si", 0.6667, 0.6667, 0.1654], ["Si", 0.8333, 0.0, 0.1654], ["Si", 0.6667, 0.1667, 0.1654], ["Si", 0.8333, 0.5, 0.1654], ["Si", 0.0, 0.8333, 0.1654], ["Si", 0.0, 0.3333, 0.1654], ["C", 1.0, 0.5, 0.179], ["C", 0.1667, 0.8333, 0.179], ["C", 0.0, 0.0, 0.179], ["C", 0.1667, 0.3333, 0.179], ["C", 0.3333, 0.6667, 0.179], ["C", 0.3333, 0.1667, 0.179], ["C", 0.5, 0.5, 0.179], ["C", 0.6667, 0.8333, 0.179], ["C", 0.5, 1.0, 0.179], ["C", 0.6667, 0.3333, 0.179], ["C", 0.8333, 0.6667, 0.179], ["C", 0.8333, 0.1667, 0.179], ["Si", 1.0, 0.5, 0.2205], ["Si", 0.1667, 0.8333, 0.2205], ["Si", 0.0, 0.0, 0.2205], ["Si", 0.1667, 0.3333, 0.2205], ["Si", 0.3333, 0.6667, 0.2205], ["Si", 0.3333, 0.1667, 0.2205], ["Si", 0.5, 0.5, 0.2205], ["Si", 0.6667, 0.8333, 0.2205], ["Si", 0.5, 1.0, 0.2205], ["Si", 0.6667, 0.3333, 0.2205], ["Si", 0.8333, 0.6667, 0.2205], ["Si", 0.8333, 0.1667, 0.2205], ["C", 0.1667, 0.6667, 0.2343], ["C", 0.3333, 0.0, 0.2343], ["C", 0.1667, 0.1667, 0.2343], ["C", 0.3333, 0.5, 0.2343], ["C", 0.5, 0.8333, 0.2343], ["C", 0.5, 0.3333, 0.2343], ["C", 0.6667, 0.6667, 0.2343], ["C", 0.8333, 0.0, 0.2343], ["C", 0.6667, 0.1667, 0.2343], ["C", 0.8333, 0.5, 0.2343], ["C", 0.0, 0.8333, 0.2343], ["C", 0.0, 0.3333, 0.2343], ["H", 0.1667, 0.6667, 0.2577], ["H", 0.3333, 0.0, 0.2577], ["H", 0.1667, 0.1667, 0.2577], ["H", 0.3333, 0.5, 0.2577], ["H", 0.5, 0.8333, 0.2577], ["H", 0.5, 0.3333, 0.2577], ["H", 0.6667, 0.6667, 0.2577], ["H", 0.8333, 0.0, 0.2577], ["H", 0.6667, 0.1667, 0.2577], ["H", 0.8333, 0.5, 0.2577], ["H", 0.0, 0.8333, 0.2577], ["H", 0.0, 0.3333, 0.2577], ["O", 0.2689, 0.48, 0.9196], ["O", 0.9952, 0.8441, 0.85], ["O", 0.2477, 0.8316, 0.8487], ["Ta", 0.9053, 0.0014, 0.7188], ["Ti", 0.8395, 0.5064, 0.6625], ["Ti", 0.2177, 0.7419, 0.6655], ["O", 0.9626, 0.1958, 0.6947], ["O", 0.3088, 0.8146, 0.7866], ["Ta", 0.0977, 0.2785, 0.8953], ["Ta", 0.868, 0.4513, 0.8942], ["Ti", 0.6478, 0.637, 0.6612], ["O", 0.6185, 0.1094, 0.687], ["O", 0.1091, 0.9045, 0.9045], ["O", 0.2111, 0.0837, 0.8237], ["O", 0.0251, 0.1401, 0.8627], ["O", 0.915, 0.6359, 0.9076], ["O", 0.546, 0.9857, 0.8485], ["O", 0.2925, 0.673, 0.6357], ["O", 0.8432, 0.8796, 0.9194], ["Ti", 0.2948, 0.2095, 0.7249], ["Ta", 0.8112, 0.0591, 0.7938], ["O", 0.2176, 0.4201, 0.8652], ["O", 0.6941, 0.3675, 0.6359], ["Ta", 0.1441, 0.6132, 0.7691], ["Ta", 0.012, 0.0177, 0.8337], ["Ta", 0.9853, 0.3228, 0.6622], ["O", 0.8363, 0.168, 0.6366], ["O", 0.4853, 0.5056, 0.9658], ["O", 0.7372, 0.9272, 0.6942], ["O", 0.8149, 0.1457, 0.9634], ["O", 0.443, 0.0796, 0.9043], ["O", 0.3187, 0.4126, 0.7295], ["Ti", 0.0979, 0.8629, 0.721], ["Ti", 0.7709, 0.0038, 0.9334], ["Ta", 0.9724, 0.8374, 0.9381], ["O", 0.1307, 0.3217, 0.6354], ["O", 0.0567, 0.407, 0.8246], ["O", 0.0357, 0.6528, 0.6779], ["Ti", 0.6252, 0.2149, 0.7194], ["O", 0.3263, 0.6776, 0.9639], ["Ta", 0.1835, 0.5909, 0.9349], ["O", 0.6701, 0.8588, 0.9627], ["O", 0.8401, 0.6835, 0.9636], ["O", 0.149, 0.461, 0.6864], ["O", 0.7332, 0.4487, 0.8052], ["O", 0.6626, 0.0259, 0.9033], ["O", 0.5838, 0.93, 0.7947], ["O", 0.1747, 0.8505, 0.6349], ["O", 0.5038, 0.2129, 0.8504], ["O", 0.1376, 0.7307, 0.738], ["O", 0.465, 0.2433, 0.7847], ["Ti", 0.4744, 0.8912, 0.7628], ["O", 0.6505, 0.8185, 0.6386], ["O", 0.8476, 0.3639, 0.6831], ["O", 0.265, 0.1918, 0.6868], ["O", 0.9338, 0.1586, 0.9154], ["O", 0.3234, 0.1514, 0.6341], ["O", 0.3953, 0.6814, 0.8359], ["O", 0.2603, 0.5432, 0.7864], ["Ta", 0.8861, 0.4118, 0.8232], ["O", 0.2333, 0.0254, 0.7379], ["O", 0.6643, 0.3354, 0.9653], ["O", 0.4597, 0.7362, 0.7432], ["O", 0.6971, 0.2974, 0.9105], ["O", 0.0166, 0.9505, 0.6899], ["Ta", 0.5889, 0.9388, 0.6694], ["O", 0.3796, 0.3948, 0.8209], ["O", 0.2369, 0.9164, 0.686], ["O", 0.7503, 0.3558, 0.7465], ["Ti", 0.1191, 0.3551, 0.7196], ["O", 0.2003, 0.7116, 0.9048], ["O", 0.1817, 0.3272, 0.9661], ["O", 0.4998, 0.283, 0.7254], ["O", 0.9859, 0.4787, 0.6343], ["O", 0.0197, 0.4276, 0.9061], ["Ta", 0.5182, 0.2024, 0.9389], ["O", 0.4968, 0.0416, 0.9632], ["O", 0.0947, 0.1704, 0.734], ["O", 0.4123, 0.811, 0.6838], ["O", 0.8221, 0.6664, 0.6355], ["O", 0.3529, 0.1957, 0.9636], ["O", 0.7224, 0.5478, 0.6837], ["O", 0.2148, 0.2173, 0.9113], ["O", 0.7997, 0.2268, 0.8033], ["Ta", 0.5958, 0.1239, 0.8783], ["O", 0.0613, 0.4431, 0.7449], ["O", 0.6064, 0.5517, 0.755], ["O", 0.807, 0.9236, 0.8217], ["O", 0.5131, 0.5114, 0.6362], ["Ta", 0.2694, 0.4843, 0.8269], ["O", 0.0252, 0.5141, 0.9623], ["O", 0.516, 0.9874, 0.6349], ["Ta", 0.0908, 0.7742, 0.8755], ["Ta", 0.3439, 0.3668, 0.94], ["O", 0.9573, 0.5648, 0.8574], ["O", 0.7872, 0.3029, 0.8604], ["Ta", 0.6338, 0.4012, 0.7698], ["O", 0.4911, 0.3513, 0.9203], ["O", 0.0091, 0.992, 0.9648], ["O", 0.137, 0.8243, 0.9623], ["O", 0.9311, 0.8562, 0.7378], ["O", 0.9993, 0.5767, 0.7946], ["O", 0.8055, 0.0263, 0.753], ["O", 0.0241, 0.0021, 0.6349], ["Ta", 0.1764, 0.0234, 0.661], ["Ti", 0.4888, 0.5908, 0.7308], ["O", 0.012, 0.1365, 0.7993], ["Ti", 0.396, 0.2299, 0.8232], ["Ti", 0.401, 0.847, 0.8271], ["O", 0.5411, 0.0586, 0.7427], ["O", 0.5422, 0.6347, 0.6936]]}, "structure_after_r2scan": {"lattice_angstrom": [[9.228, 5.328, 0.0], [-9.228, 5.328, 0.0], [0.0, 0.0, 45.673]], "sites_fractional": [["Si", 0.9993, 0.4953, 0.599], ["Si", 0.1678, 0.8312, 0.5983], ["Si", 0.0053, 0.9992, 0.5999], ["Si", 0.1634, 0.3299, 0.6001], ["Si", 0.3286, 0.6646, 0.6004], ["Si", 0.3356, 0.1652, 0.5989], ["Si", 0.5032, 0.5002, 0.6011], ["Si", 0.6647, 0.8275, 0.6002], ["Si", 0.5036, 0.9965, 0.6001], ["Si", 0.6711, 0.3352, 0.6009], ["Si", 0.8341, 0.6654, 0.5999], ["Si", 0.8338, 0.1631, 0.6006], ["C", 0.1643, 0.6637, 0.5856], ["C", 0.3369, 0.998, 0.5861], ["C", 0.169, 0.1669, 0.5859], ["C", 0.3337, 0.4984, 0.588], ["C", 0.4994, 0.8292, 0.5864], ["C", 0.5026, 0.3334, 0.5872], ["C", 0.6676, 0.665, 0.5861], ["C", 0.834, 0.9962, 0.5876], ["C", 0.6679, 0.1659, 0.5872], ["C", 0.8351, 0.4999, 0.5859], ["C", 0.0009, 0.8317, 0.586], ["C", 0.9983, 0.3294, 0.5856], ["Si", 0.1659, 0.666, 0.5445], ["Si", 0.3344, 0.9996, 0.5448], ["Si", 0.1669, 0.1669, 0.5448], ["Si", 0.3336, 0.4998, 0.5456], ["Si", 0.4997, 0.8323, 0.545], ["Si", 0.5007, 0.3337, 0.5453], ["Si", 0.6666, 0.6663, 0.5449], ["Si", 0.8335, 0.9993, 0.5454], ["Si", 0.667, 0.1668, 0.5454], ["Si", 0.8336, 0.5, 0.5449], ["Si", 0.9998, 0.8327, 0.5448], ["Si", 0.9992, 0.3324, 0.5447], ["C", 0.1667, 0.5, 0.5312], ["C", 0.3333, 0.8333, 0.5312], ["C", 0.1667, 1.0, 0.5312], ["C", 0.3333, 0.3333, 0.5312], ["C", 0.5, 0.6667, 0.5312], ["C", 0.5, 0.1667, 0.5312], ["C", 0.6667, 0.5, 0.5312], ["C", 0.8333, 0.8333, 0.5312], ["C", 0.6667, 1.0, 0.5312], ["C", 0.8333, 0.3333, 0.5312], ["C", 0.0, 0.6667, 0.5312], ["C", 0.0, 0.1667, 0.5312], ["Si", 0.1667, 0.5, 0.4898], ["Si", 0.3333, 0.8333, 0.4898], ["Si", 0.1667, 1.0, 0.4898], ["Si", 0.3333, 0.3333, 0.4898], ["Si", 0.5, 0.6667, 0.4898], ["Si", 0.5, 0.1667, 0.4898], ["Si", 0.6667, 0.5, 0.4898], ["Si", 0.8333, 0.8333, 0.4898], ["Si", 0.6667, 1.0, 0.4898], ["Si", 0.8333, 0.3333, 0.4898], ["Si", 0.0, 0.6667, 0.4898], ["Si", 0.0, 0.1667, 0.4898], ["C", 0.1667, 0.6667, 0.4759], ["C", 0.3333, 0.0, 0.4759], ["C", 0.1667, 0.1667, 0.4759], ["C", 0.3333, 0.5, 0.4759], ["C", 0.5, 0.8333, 0.4759], ["C", 0.5, 0.3333, 0.4759], ["C", 0.6667, 0.6667, 0.4759], ["C", 0.8333, 0.0, 0.4759], ["C", 0.6667, 0.1667, 0.4759], ["C", 0.8333, 0.5, 0.4759], ["C", 0.0, 0.8333, 0.4759], ["C", 0.0, 0.3333, 0.4759], ["Si", 0.1667, 0.6667, 0.4346], ["Si", 0.3333, 0.0, 0.4346], ["Si", 0.1667, 0.1667, 0.4346], ["Si", 0.3333, 0.5, 0.4346], ["Si", 0.5, 0.8333, 0.4346], ["Si", 0.5, 0.3333, 0.4346], ["Si", 0.6667, 0.6667, 0.4346], ["Si", 0.8333, 0.0, 0.4346], ["Si", 0.6667, 0.1667, 0.4346], ["Si", 0.8333, 0.5, 0.4346], ["Si", 0.0, 0.8333, 0.4346], ["Si", 0.0, 0.3333, 0.4346], ["C", 1.0, 0.5, 0.421], ["C", 0.1667, 0.8333, 0.421], ["C", 0.0, 0.0, 0.421], ["C", 0.1667, 0.3333, 0.421], ["C", 0.3333, 0.6667, 0.421], ["C", 0.3333, 0.1667, 0.421], ["C", 0.5, 0.5, 0.421], ["C", 0.6667, 0.8333, 0.421], ["C", 0.5, 1.0, 0.421], ["C", 0.6667, 0.3333, 0.421], ["C", 0.8333, 0.6667, 0.421], ["C", 0.8333, 0.1667, 0.421], ["Si", 1.0, 0.5, 0.3795], ["Si", 0.1667, 0.8333, 0.3795], ["Si", 0.0, 0.0, 0.3795], ["Si", 0.1667, 0.3333, 0.3795], ["Si", 0.3333, 0.6667, 0.3795], ["Si", 0.3333, 0.1667, 0.3795], ["Si", 0.5, 0.5, 0.3795], ["Si", 0.6667, 0.8333, 0.3795], ["Si", 0.5, 1.0, 0.3795], ["Si", 0.6667, 0.3333, 0.3795], ["Si", 0.8333, 0.6667, 0.3795], ["Si", 0.8333, 0.1667, 0.3795], ["C", 0.1667, 0.6667, 0.3657], ["C", 0.3333, 0.0, 0.3657], ["C", 0.1667, 0.1667, 0.3657], ["C", 0.3333, 0.5, 0.3657], ["C", 0.5, 0.8333, 0.3657], ["C", 0.5, 0.3333, 0.3657], ["C", 0.6667, 0.6667, 0.3657], ["C", 0.8333, 0.0, 0.3657], ["C", 0.6667, 0.1667, 0.3657], ["C", 0.8333, 0.5, 0.3657], ["C", 0.0, 0.8333, 0.3657], ["C", 0.0, 0.3333, 0.3657], ["H", 0.1667, 0.6667, 0.3423], ["H", 0.3333, 0.0, 0.3423], ["H", 0.1667, 0.1667, 0.3423], ["H", 0.3333, 0.5, 0.3423], ["H", 0.5, 0.8333, 0.3423], ["H", 0.5, 0.3333, 0.3423], ["H", 0.6667, 0.6667, 0.3423], ["H", 0.8333, 0.0, 0.3423], ["H", 0.6667, 0.1667, 0.3423], ["H", 0.8333, 0.5, 0.3423], ["H", 0.0, 0.8333, 0.3423], ["H", 0.0, 0.3333, 0.3423], ["Si", 0.0037, 0.5022, 0.9988], ["Si", 0.1628, 0.8361, 0.9998], ["Si", 0.0022, 0.0035, 0.0026], ["Si", 0.1681, 0.3384, 0.0004], ["Si", 0.3339, 0.6709, 0.0006], ["Si", 0.3346, 0.1701, 0.0013], ["Si", 0.4986, 0.5007, 0.0014], ["Si", 0.6662, 0.836, 0.9994], ["Si", 0.4986, 0.0044, 0.9998], ["Si", 0.6661, 0.3336, 0.9999], ["Si", 0.833, 0.6703, 0.0], ["Si", 0.8305, 0.1623, 0.998], ["C", 0.1664, 0.6701, 0.0134], ["C", 0.331, 0.0012, 0.0136], ["C", 0.1692, 0.1721, 0.0141], ["C", 0.3338, 0.5042, 0.0145], ["C", 0.5004, 0.8375, 0.0131], ["C", 0.5015, 0.3354, 0.0146], ["C", 0.666, 0.6685, 0.0131], ["C", 0.8331, 0.0006, 0.0139], ["C", 0.6678, 0.1679, 0.0134], ["C", 0.8348, 0.5023, 0.0118], ["C", 0.9983, 0.8341, 0.015], ["C", 0.9975, 0.3323, 0.0124], ["Si", 0.1664, 0.6673, 0.0548], ["Si", 0.3327, 0.9999, 0.055], ["Si", 0.1675, 0.168, 0.0554], ["Si", 0.3332, 0.5007, 0.0554], ["Si", 0.5001, 0.8343, 0.0548], ["Si", 0.5003, 0.3334, 0.0554], ["Si", 0.6667, 0.6673, 0.0549], ["Si", 0.8327, 0.0, 0.0551], ["Si", 0.6671, 0.1667, 0.0547], ["Si", 0.8338, 0.5003, 0.0544], ["Si", 0.9994, 0.8328, 0.0556], ["Si", 0.999, 0.3327, 0.0544], ["C", 0.1667, 0.5, 0.0688], ["C", 0.3333, 0.8333, 0.0688], ["C", 0.1667, 1.0, 0.0688], ["C", 0.3333, 0.3333, 0.0688], ["C", 0.5, 0.6667, 0.0688], ["C", 0.5, 0.1667, 0.0688], ["C", 0.6667, 0.5, 0.0688], ["C", 0.8333, 0.8333, 0.0688], ["C", 0.6667, 1.0, 0.0688], ["C", 0.8333, 0.3333, 0.0688], ["C", 0.0, 0.6667, 0.0688], ["C", 0.0, 0.1667, 0.0688], ["Si", 0.1667, 0.5, 0.1103], ["Si", 0.3333, 0.8333, 0.1103], ["Si", 0.1667, 1.0, 0.1103], ["Si", 0.3333, 0.3333, 0.1103], ["Si", 0.5, 0.6667, 0.1103], ["Si", 0.5, 0.1667, 0.1103], ["Si", 0.6667, 0.5, 0.1103], ["Si", 0.8333, 0.8333, 0.1103], ["Si", 0.6667, 1.0, 0.1103], ["Si", 0.8333, 0.3333, 0.1103], ["Si", 0.0, 0.6667, 0.1103], ["Si", 0.0, 0.1667, 0.1103], ["C", 0.1667, 0.6667, 0.1241], ["C", 0.3333, 0.0, 0.1241], ["C", 0.1667, 0.1667, 0.1241], ["C", 0.3333, 0.5, 0.1241], ["C", 0.5, 0.8333, 0.1241], ["C", 0.5, 0.3333, 0.1241], ["C", 0.6667, 0.6667, 0.1241], ["C", 0.8333, 0.0, 0.1241], ["C", 0.6667, 0.1667, 0.1241], ["C", 0.8333, 0.5, 0.1241], ["C", 0.0, 0.8333, 0.1241], ["C", 0.0, 0.3333, 0.1241], ["Si", 0.1667, 0.6667, 0.1654], ["Si", 0.3333, 0.0, 0.1654], ["Si", 0.1667, 0.1667, 0.1654], ["Si", 0.3333, 0.5, 0.1654], ["Si", 0.5, 0.8333, 0.1654], ["Si", 0.5, 0.3333, 0.1654], ["Si", 0.6667, 0.6667, 0.1654], ["Si", 0.8333, 0.0, 0.1654], ["Si", 0.6667, 0.1667, 0.1654], ["Si", 0.8333, 0.5, 0.1654], ["Si", 0.0, 0.8333, 0.1654], ["Si", 0.0, 0.3333, 0.1654], ["C", 1.0, 0.5, 0.179], ["C", 0.1667, 0.8333, 0.179], ["C", 0.0, 0.0, 0.179], ["C", 0.1667, 0.3333, 0.179], ["C", 0.3333, 0.6667, 0.179], ["C", 0.3333, 0.1667, 0.179], ["C", 0.5, 0.5, 0.179], ["C", 0.6667, 0.8333, 0.179], ["C", 0.5, 1.0, 0.179], ["C", 0.6667, 0.3333, 0.179], ["C", 0.8333, 0.6667, 0.179], ["C", 0.8333, 0.1667, 0.179], ["Si", 1.0, 0.5, 0.2205], ["Si", 0.1667, 0.8333, 0.2205], ["Si", 0.0, 0.0, 0.2205], ["Si", 0.1667, 0.3333, 0.2205], ["Si", 0.3333, 0.6667, 0.2205], ["Si", 0.3333, 0.1667, 0.2205], ["Si", 0.5, 0.5, 0.2205], ["Si", 0.6667, 0.8333, 0.2205], ["Si", 0.5, 1.0, 0.2205], ["Si", 0.6667, 0.3333, 0.2205], ["Si", 0.8333, 0.6667, 0.2205], ["Si", 0.8333, 0.1667, 0.2205], ["C", 0.1667, 0.6667, 0.2343], ["C", 0.3333, 0.0, 0.2343], ["C", 0.1667, 0.1667, 0.2343], ["C", 0.3333, 0.5, 0.2343], ["C", 0.5, 0.8333, 0.2343], ["C", 0.5, 0.3333, 0.2343], ["C", 0.6667, 0.6667, 0.2343], ["C", 0.8333, 0.0, 0.2343], ["C", 0.6667, 0.1667, 0.2343], ["C", 0.8333, 0.5, 0.2343], ["C", 0.0, 0.8333, 0.2343], ["C", 0.0, 0.3333, 0.2343], ["H", 0.1667, 0.6667, 0.2577], ["H", 0.3333, 0.0, 0.2577], ["H", 0.1667, 0.1667, 0.2577], ["H", 0.3333, 0.5, 0.2577], ["H", 0.5, 0.8333, 0.2577], ["H", 0.5, 0.3333, 0.2577], ["H", 0.6667, 0.6667, 0.2577], ["H", 0.8333, 0.0, 0.2577], ["H", 0.6667, 0.1667, 0.2577], ["H", 0.8333, 0.5, 0.2577], ["H", 0.0, 0.8333, 0.2577], ["H", 0.0, 0.3333, 0.2577], ["O", 0.3262, 0.5027, 0.9179], ["O", 0.9475, 0.7401, 0.8517], ["O", 0.1898, 0.7259, 0.8526], ["Ta", 0.9009, 0.9418, 0.7158], ["Ti", 0.837, 0.4891, 0.6606], ["Ti", 0.2395, 0.7455, 0.6651], ["O", 0.9591, 0.1586, 0.6926], ["O", 0.2868, 0.7365, 0.7923], ["Ta", 0.0466, 0.1761, 0.8943], ["Ta", 0.8584, 0.3428, 0.8953], ["Ti", 0.6556, 0.6359, 0.6637], ["O", 0.6542, 0.0868, 0.6914], ["O", 0.0512, 0.8239, 0.9052], ["O", 0.1746, 0.9703, 0.8208], ["O", 0.0049, 0.0283, 0.8654], ["O", 0.8843, 0.524, 0.9071], ["O", 0.4922, 0.901, 0.8519], ["O", 0.3019, 0.6681, 0.6354], ["O", 0.872, 0.9212, 0.9209], ["Ti", 0.2774, 0.1459, 0.7271], ["Ta", 0.7974, 0.9807, 0.7918], ["O", 0.1774, 0.3228, 0.8696], ["O", 0.6924, 0.3552, 0.6365], ["Ta", 0.1198, 0.5415, 0.7711], ["Ta", 0.9826, 0.9155, 0.8331], ["Ta", 0.9906, 0.3057, 0.6632], ["O", 0.8367, 0.1589, 0.6369], ["O", 0.4858, 0.4877, 0.9657], ["O", 0.7354, 0.8674, 0.6895], ["O", 0.8171, 0.137, 0.9622], ["O", 0.4061, 0.0355, 0.907], ["O", 0.3038, 0.3504, 0.7332], ["Ti", 0.0852, 0.792, 0.7173], ["Ti", 0.7457, 0.9811, 0.9346], ["Ta", 0.984, 0.8488, 0.9425], ["O", 0.1359, 0.3193, 0.6354], ["O", 0.0197, 0.3125, 0.8278], ["O", 0.0649, 0.659, 0.684], ["Ti", 0.5952, 0.1349, 0.7246], ["O", 0.3249, 0.6693, 0.9646], ["Ta", 0.1856, 0.5484, 0.9364], ["O", 0.6651, 0.8443, 0.9637], ["O", 0.8419, 0.6896, 0.9633], ["O", 0.1526, 0.4223, 0.6895], ["O", 0.7033, 0.3671, 0.8066], ["O", 0.6027, 0.9476, 0.907], ["O", 0.5784, 0.8537, 0.7947], ["O", 0.1742, 0.8391, 0.6348], ["O", 0.4559, 0.1286, 0.8506], ["O", 0.1205, 0.6749, 0.7429], ["O", 0.4341, 0.1747, 0.785], ["Ti", 0.4485, 0.8114, 0.7674], ["O", 0.6539, 0.8136, 0.6369], ["O", 0.8675, 0.3647, 0.6824], ["O", 0.2612, 0.1626, 0.6889], ["O", 0.8596, 0.1422, 0.9021], ["O", 0.3297, 0.1494, 0.6345], ["O", 0.3515, 0.5879, 0.842], ["O", 0.2274, 0.4648, 0.7909], ["Ta", 0.8489, 0.3219, 0.8242], ["O", 0.2155, 0.9613, 0.7364], ["O", 0.6514, 0.3203, 0.9642], ["O", 0.4192, 0.6536, 0.7467], ["O", 0.666, 0.2291, 0.911], ["O", 0.0223, 0.9108, 0.6879], ["Ta", 0.6021, 0.9249, 0.667], ["O", 0.3271, 0.2954, 0.8237], ["O", 0.2691, 0.9152, 0.6842], ["O", 0.7231, 0.2725, 0.7502], ["Ti", 0.1108, 0.2994, 0.7198], ["O", 0.1789, 0.6687, 0.9085], ["O", 0.1852, 0.3565, 0.9645], ["O", 0.4851, 0.2231, 0.729], ["O", 0.9932, 0.4809, 0.6352], ["O", 0.0411, 0.3771, 0.911], ["Ta", 0.5017, 0.1768, 0.9393], ["O", 0.4926, 0.0245, 0.9641], ["O", 0.0762, 0.1078, 0.7337], ["O", 0.4311, 0.796, 0.6832], ["O", 0.827, 0.6594, 0.6359], ["O", 0.348, 0.1833, 0.9648], ["O", 0.7417, 0.5521, 0.6842], ["O", 0.1707, 0.1794, 0.922], ["O", 0.7757, 0.1422, 0.8031], ["Ta", 0.5473, 0.0501, 0.8807], ["O", 0.0437, 0.3774, 0.746], ["O", 0.5915, 0.4909, 0.7574], ["O", 0.7907, 0.8283, 0.8165], ["O", 0.5245, 0.5152, 0.6371], ["Ta", 0.2278, 0.3955, 0.8299], ["O", 0.0272, 0.508, 0.9631], ["O", 0.5187, 0.9832, 0.636], ["Ta", 0.0335, 0.6732, 0.8808], ["Ta", 0.346, 0.3629, 0.9381], ["O", 0.9348, 0.4629, 0.8591], ["O", 0.7392, 0.2109, 0.86], ["Ta", 0.6061, 0.3309, 0.7707], ["O", 0.4691, 0.3175, 0.9174], ["O", 0.0155, 0.0055, 0.9671], ["O", 0.1404, 0.8413, 0.9641], ["O", 0.9173, 0.7883, 0.7329], ["O", 0.9723, 0.4912, 0.7967], ["O", 0.7985, 0.9579, 0.7511], ["O", 0.0319, 0.0006, 0.6353], ["Ta", 0.1849, 0.01, 0.6598], ["Ti", 0.4726, 0.527, 0.7324], ["O", 0.9934, 0.0643, 0.803], ["Ti", 0.3504, 0.1364, 0.8222], ["Ti", 0.3447, 0.7505, 0.8338], ["O", 0.5027, 0.9725, 0.7453], ["O", 0.5274, 0.582, 0.6961]]}, "definitions": "The barrier for holes is the channel's valence edge less the insulator's, and that for electrons is the insulator's conduction edge less the channel's. By our own rule, the glass's valence edge passes over one filled level for every 20 anions, which in oxides usually puts it 0.2 to 0.7 eV under the highest, and with nitrogen can put it further. Its conduction edge passes over up to as many empty levels that are spread over fewer than ten atoms.", "notes_on_the_results": {"known_limit": "Against 12 measured cases on GaN and SiC, ten of this method's conduction edges were within about 0.8 eV, as often high as low. MgO's was about 3 eV too low, and that of an oxide of Al and Ti 1.5 eV too high. So a change in the barrier for electrons between insulators was no better than predicting none. "}, "run_times": ["r²SCAN and HSE06 on the channel's crystal (8 atoms): 8 s on 16 vCPUs (Intel Xeon).", "melt, quench and vibrations of the glass with PET-MAD, 6 runs (99 atoms): 1,526 to 2,087 s each on 4 vCPUs (AMD EPYC).", "r²SCAN relaxation of the glass in the DFT code, 6 runs (99 atoms): 142 to 1,364 s each on 16 vCPUs (AMD EPYC, Intel Xeon).", "levels of the glass in the DFT code, once with HSE06 and twice with dielectric-dependent PBE0, 6 runs (99 atoms): 264 to 452 s each on 16 vCPUs (AMD EPYC, Intel Xeon).", "melt and quench of the insulator on the channel with PET-MAD, 10 runs (279 atoms): 849 to 2,182 s each on 16 vCPUs (AMD EPYC, Intel Xeon).", "r²SCAN relaxation of the stack in the DFT code, 10 runs (375 atoms): 175 to 497 s each on 16 vCPUs (AMD EPYC, Intel Xeon)."]}